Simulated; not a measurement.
{"formula": "Sr2Mn2O4Se", "space_group": "Pnma", "property": "Bader charges", "method": {"name": "r²SCAN, with Bader's analysis of the density", "program": "our DFT code", "known_error": "In our tests on over 100 crystals, our DFT code's and VASP's mean charges of an element differed by 0.01 e in the median, and by about 0.3 e at most, in perchlorates, where our DFT code's match a calculation with all the electrons."}, "notes": ["A Bader charge is not an oxidation state: in a salt it's usually smaller, and in an alloy it also counts how the atoms share the space.", "Our own script averages the atoms' charges, and gives any maximum of the density on a bond between two like atoms of a non-metal or metalloid to those atoms.", "The remaining notes are on the crystal's structure and ground state.", "r²SCAN can choose the wrong magnetic order, or give one to a crystal that really has none."], "caution": "The crystal's structure or ground state is in some doubt; see the notes after the results.", "structure": {"cell": {"a": 9.435, "b": 10.341, "c": 6.287}, "sites": [["Sr", "8d", 0.13, 0.0495, 0.2309], ["Mn", "4c", 0.1168, 0.25, 0.7196], ["Mn", "4c", 0.3786, 0.25, 0.5359], ["O", "8d", 0.0235, 0.1286, 0.8943], ["O", "8d", 0.2304, 0.1267, 0.5733], ["Se", "4c", 0.3888, 0.25, 0.1013]], "relaxed_in": "r²SCAN", "starting_structure": "a calculated one from the Materials Project"}, "values": {"mean_charges_e": {"Sr": 1.6, "Mn": 1.63, "O": -1.28, "Se": -1.34}, "mean_basin_volumes_Å3": {"Sr": 18.5, "Mn": 9.6, "O": 14.7, "Se": 38.5}}, "ground_state": {"method": "r²SCAN", "program": "our DFT code", "energy_above_hull_meV_per_atom": 0, "magnetic_order": "antiferromagnetic"}, "notes_on_the_results": {"notes": ["The remaining notes are on the crystal's structure and ground state.", "Without a U, the gap in r²SCAN of a compound with moments on an open d shell can be several times too narrow."]}, "run_times": {"this_property": ["Our DFT code, r²SCAN single point with Bader charges (36 atoms, 60 k-points, spin-polarised): 1.7 min on 16 vCPUs (AMD EPYC)."]}}